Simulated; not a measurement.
{"formula": "CuGaTe2", "space_group": "I-42d", "property": "the elastic constants, and the bulk, shear and Young's moduli", "method": {"name": "small strains, starting from the crystal as relaxed in r²SCAN", "program": "our DFT code", "run_in": "r²SCAN", "as_run": ["Our DFT code strained the relaxed crystal, in r²SCAN."], "in_general": "The cell is strained slightly along each independent direction, its atoms are relaxed, and the elastic constants are read from the stresses, in the ground state's own method and magnetic order. The moduli are Hill's means for a dense polycrystal at 0 K. They say how a perfect crystal gives at first, and nothing of when it yields or breaks. Our DFT code, VASP or ABINIT gives the forces and stresses, and our own scripts fit the constants to them. Outside our DFT code they also relax the atoms, and they correct VASP's stress for its cutoff."}, "notes": ["Our DFT code strained the relaxed crystal, in r²SCAN."], "structure": {"cell": {"a": 6.032, "c": 12.018}, "sites": [["Cu", "4a", 0, 0, 0], ["Ga", "4b", 0, 0, 0.5], ["Te", "8d", 0.2388, 0.25, 0.125]], "relaxed_in": "r²SCAN", "starting_structure": "a calculated one from the Materials Project"}, "values": {"bulk_modulus_in_GPa": 55, "shear_modulus_in_GPa": 28, "Young's_modulus_in_GPa": 72}, "notes_on_the_results": {"notes": ["Elastic constants in GPa (atoms relaxed under strains of about 1%, x along a and y in the plane of a and b): C₁₁ = 79.0, C₁₂ = 42.4, C₁₃ = 42.5, C₃₃ = 78.8, C₄₄ = 37.6, C₆₆ = 38.0.", "A polycrystal, by Hill's mean: bulk modulus 54.6 GPa, shear modulus 28.2 GPa, Young's modulus 72.1 GPa, Poisson's ratio 0.28."]}, "run_times": {"this_calculation": ["Our DFT code, r²SCAN relaxation in a fixed cell for the elastic constants, 4 runs (8 atoms, 245 k-points): from 32 s to 52 s (both of those: 6 steps) on 16 vCPUs (AMD EPYC), summing to 2.8 min."]}}